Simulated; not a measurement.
{"formula": "YBi2TaO8", "space_group": "Cmmm", "property": "phonon spectrum", "method": {"name": "harmonic phonons by finite displacements in r²SCAN", "program": "Our DFT code for the forces and phonopy 4.13 for the interpolation, with our own scripts for the force constants and sums", "known_error": "In our tests of r²SCAN, 11 of 136 crystals with a measured structure had an imaginary mode, and in 7 crystals whose lowest mode was at 20i to 73i cm⁻¹, VASP's lay within 9 cm⁻¹ of it."}, "notes": ["The force constants are from frozen waves at 6 distinct wavevectors, on a superlattice that is at least 10 Å across.", "The electrons are smeared by 0.15 eV, which weakens any anomaly that comes from the Fermi surface.", "The zone's boundary is listed only where a wave doubles the cell.", "In a metal an imaginary mode can depend on the functional: in our test on a compound without moments, one of about 70i cm⁻¹ in r²SCAN was a real 75 in PBEsol.", "The k-points can move a metal's low modes far: in our tests a denser mesh raised one by half in one metal, and made a large imaginary one real in another.", "The dispersion's lines are in the reciprocal axes of the conventional cell, and run from Γ up to the wave that doubles the primitive cell. A point with * is interpolated, which is least sure for the lowest branches, and can make a real mode imaginary.", "A negative frequency is an imaginary one.", "Wavevectors q are in the reciprocal axes of the conventional cell.", "The vibrations are calculated without spin–orbit coupling, which can shift them with such heavy atoms."], "caution": "Some of these results are doubtful; see the notes after them.", "values": {"has_imaginary_modes": true, "most_imaginary_frequency_cm-1": -476, "most_imaginary_at": "q = (1/2, 1/2, 0)", "highest_frequency_cm-1": 739, "optical_frequencies_at_gamma_cm-1": [-413, 78, 78, 96, 99, 110, 155, 165, 171, 181, 200, 209, 222, 227, 228, 230, 233, 282, 335, 349, 352, 363, 380, 406, 435, 436, 444, 478, 487, 530, 553, 592, 735], "frequencies_at_zone_boundary_cm-1": {"q = (1/2, 1/2, 0)": [-476, 65, 74, 78, 79, 83, 87, 103, 109, 130, 137, 149, 183, 197, 204, 221, 230, 242, 249, 254, 326, 332, 338, 345, 346, 384, 387, 431, 441, 457, 506, 508, 516, 527, 569, 729], "q = (1/2, 1/2, 1/2)": [-418, 68, 90, 98, 99, 105, 108, 116, 135, 142, 170, 173, 176, 177, 179, 197, 210, 233, 235, 259, 306, 315, 343, 372, 374, 393, 411, 424, 434, 444, 510, 514, 520, 536, 567, 729], "q = (1, 0, 0)": [-311, 40, 43, 62, 75, 79, 87, 124, 126, 152, 155, 178, 183, 196, 201, 214, 219, 251, 253, 287, 288, 296, 347, 350, 360, 388, 397, 432, 434, 439, 449, 488, 490, 523, 600, 739], "q = (1, 0, 1/2)": [-160, 52, 54, 61, 63, 121, 125, 127, 142, 145, 150, 157, 180, 200, 208, 208, 245, 256, 261, 273, 283, 307, 314, 329, 376, 393, 394, 405, 435, 451, 459, 460, 499, 518, 606, 738], "q = (0, 0, 1/2)": [55, 55, 56, 64, 100, 107, 114, 134, 139, 153, 159, 165, 172, 187, 188, 196, 202, 209, 211, 223, 277, 308, 329, 344, 375, 386, 419, 430, 445, 446, 462, 494, 519, 554, 593, 735]}, "dispersion_cm-1": {"(ζ, 0, 0)": {"ζ = 0": [-413, 0, 0, 0, 78, 78, 96, 99, 110, 155, 165, 171, 181, 200, 209, 222, 227, 228, 230, 233, 282, 335, 349, 352, 363, 380, 406, 435, 436, 444, 478, 487, 530, 553, 592, 735], "ζ = 5/12*": [-457, 31, 42, 69, 73, 86, 96, 112, 119, 153, 162, 180, 198, 199, 200, 206, 227, 238, 240, 247, 282, 331, 333, 360, 375, 380, 388, 427, 435, 457, 472, 492, 509, 528, 604, 729], "ζ = 1/2*": [-453, 34, 50, 67, 73, 86, 94, 123, 125, 144, 165, 173, 195, 200, 202, 203, 224, 239, 252, 252, 284, 324, 332, 359, 375, 385, 387, 427, 435, 459, 468, 494, 501, 522, 606, 729], "ζ = 1": [-311, 40, 43, 62, 75, 79, 87, 124, 126, 152, 155, 178, 183, 196, 201, 214, 219, 251, 253, 287, 288, 296, 347, 350, 360, 388, 397, 432, 434, 439, 449, 488, 490, 523, 600, 739]}, "(0, ζ, 0)": {"ζ = 0": [-413, 0, 0, 0, 78, 78, 96, 99, 110, 155, 165, 171, 181, 200, 209, 222, 227, 228, 230, 233, 282, 335, 349, 352, 363, 380, 406, 435, 436, 444, 478, 487, 530, 553, 592, 735], "ζ = 1/4*": [-416, -27, 36, 66, 79, 80, 96, 105, 111, 132, 160, 170, 172, 199, 212, 222, 228, 229, 237, 244, 298, 325, 348, 354, 359, 378, 410, 411, 440, 451, 488, 493, 540, 548, 579, 736], "ζ = 1/2*": [-401, -25, 61, 79, 82, 91, 105, 114, 115, 116, 146, 148, 179, 193, 205, 216, 228, 234, 248, 266, 309, 329, 348, 354, 359, 364, 391, 421, 446, 454, 489, 509, 530, 536, 566, 737], "ζ = 1": [-311, 40, 43, 62, 75, 79, 87, 124, 126, 152, 155, 178, 183, 196, 201, 214, 219, 251, 253, 287, 288, 296, 347, 350, 360, 388, 397, 432, 434, 439, 449, 488, 490, 523, 600, 739]}, "(0, 0, ζ)": {"ζ = 0": [-413, 0, 0, 0, 78, 78, 96, 99, 110, 155, 165, 171, 181, 200, 209, 222, 227, 228, 230, 233, 282, 335, 349, 352, 363, 380, 406, 435, 436, 444, 478, 487, 530, 553, 592, 735], "ζ = 1/4*": [-316, 32, 35, 71, 73, 83, 107, 113, 124, 162, 171, 176, 178, 182, 187, 213, 217, 223, 226, 261, 269, 320, 340, 348, 375, 391, 408, 413, 445, 454, 467, 491, 526, 554, 592, 735], "ζ = 1/2": [55, 55, 56, 64, 100, 107, 114, 134, 139, 153, 159, 165, 172, 187, 188, 196, 202, 209, 211, 223, 277, 308, 329, 344, 375, 386, 419, 430, 445, 446, 462, 494, 519, 554, 593, 735]}}, "density_of_states": {"bin_width_cm-1": 40, "percent_of_modes": [1, 8, 10, 10, 10, 10, 5, 4, 6, 7, 7, 5, 7, 3, 2, 1, 0, 0, 3], "percent_imaginary": 2.8}, "mean_frequency_cm-1": null, "zero_point_energy_meV_per_atom": null, "vibrational_entropy_J_per_K_mol_atoms": null, "isochoric_heat_capacity_J_per_K_mol_atoms": null}, "structure": {"cell": {"a": 7.059, "b": 7.091, "c": 6.827}, "sites": [["Y", "2a", 0, 0, 0], ["Bi", "4l", 0, 0.5, 0.2553], ["Ta", "2d", 0, 0, 0.5], ["O", "4i", 0, 0.3151, 0], ["O", "4j", 0, 0.285, 0.5], ["O", "8o", 0.1837, 0, 0.2787]], "relaxed_in": "r²SCAN", "starting_structure": "a calculated one from the Alexandria database"}, "ground_state": {"method": "r²SCAN", "program": "our DFT code", "energy_above_hull_meV_per_atom": 118, "magnetic_order": "none"}, "notes_on_the_results": {"notes": ["The imaginary modes weren't calculated again with more k-points, although too few can make one where the bands are steep.", "There are imaginary modes at 5 of the 6 wavevectors that were calculated. The lowest calculated mode is 476i cm⁻¹ at q = (1/2, 1/2, 0). It has 100% of its kinetic energy on O. O moves furthest. So the crystal, as calculated, would distort at 0 K.", "The sums over the modes don't count as values, since they need every mode to be real. With every imaginary mode, which is 2.8% of all, taken as a real one of the same size, the sums over the zone give a mean frequency of 288 cm⁻¹, a zero-point energy of 53.6 meV per atom, and at 298 K an entropy of 24.3 and a heat capacity of 20.7 J/(K·mol of atoms). The lowest gap in the spectrum runs from 555 to 565 cm⁻¹.", "It's calculated as a metal, without LO–TO splitting, so if the real crystal has a gap, the top of each band of modes may be too low.", "The remaining notes are on the crystal's structure and ground state.", "By the formula's charges, its Bi has a partly filled s shell, so in the real crystal those ions may split into two valences and open a gap. In our tests BaBiO₃, SrBiO₃ and BiO₂ were metals with one Bi site, but had gaps in lower forms with two."]}, "run_times": {"this_property": ["Our DFT code, r²SCAN single point (12 atoms, 432 k-points): 18 s on 4 vCPUs (AMD EPYC).", "Our DFT code, r²SCAN single point, 54 runs: from 13 s (12 atoms, 432 k-points) to 1.8 min (24 atoms, 6×6×6 k-mesh) on 16 vCPUs, summing to 37 min.", "phonopy, phonon spectrum and thermal properties from given force constants (12 atoms): 1 s on 4 vCPUs (AMD EPYC).", "phonopy, phonon density of states from given force constants (12 atoms): 1 s on 4 vCPUs (AMD EPYC).", "phonopy, phonon dispersion from given force constants (12 atoms): 2 s on 4 vCPUs (AMD EPYC).", "Together these used 9.9 vCPU-hours."]}}